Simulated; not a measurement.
{"formula": "V4AlC3", "space_group": "P6_3/mmc", "property": "plasma frequency and Fermi velocity", "method": {"name": "r²SCAN", "program": "The DFT code and BoltzTraP2 26.3.1", "known_error": "In our tests on 28 metals, its plasma frequencies missed the measured ones by 13% in the median and were mostly too high, most of all in the magnets Fe and FeSn, at 1.7 and 2.6 times the measured."}, "notes": ["BoltzTraP2 interpolated the bands from 768 irreducible k-points. The sums over the Fermi surface are at 300 K, without spin–orbit coupling. The plasma frequency is Drude's, unscreened. All electrons are taken to have one mean free path λ, which isn't calculated. Correlations that make electrons heavier are left out."], "values": {"plasma_frequency_eV": 2.52, "rms_fermi_velocity_1e5_m_per_s": 2.55, "resistivity_times_mean_free_path_1e-16_ohm_m2": 21.8, "lowest_plasma_frequency_eV": 1.56, "highest_plasma_frequency_eV": 2.88, "resistivity_times_mean_free_path_along_best_axis_1e-16_ohm_m2": 17.3, "resistivity_times_mean_free_path_along_worst_axis_1e-16_ohm_m2": 45.1}, "structure": {"cell": {"a": 2.907, "c": 22.715}, "sites": [["V", "4e", 0, 0, 0.1545], ["V", "4f", "1/3", "2/3", 0.0543], ["Al", "2c", "1/3", "2/3", 0.25], ["C", "2a", 0, 0, 0], ["C", "4f", "1/3", "2/3", 0.6078]], "relaxed_in": "r²SCAN", "starting_structure": "a calculated one from the Materials Project"}, "ground_state": {"method": "r²SCAN", "program": "dft", "energy_above_hull_meV_per_atom": 13, "magnetic_order": "none"}, "notes_on_the_results": {"notes": ["The plasma frequency is 2.88 eV in the ab plane and 1.56 along c, with a root mean square of 2.52. On their own k-mesh, these sums have 0.39 states per eV and atom at the Fermi level.", "The resistivity times λ is 17.3 × 10⁻¹⁶ Ω m² in the ab plane and 45.1 along c, with a harmonic mean of 21.8."]}, "run_times": {"this_property": ["r²SCAN single point with band energies, 7 runs (16 atoms, 392 k-points): from 9 s (bands at 60 k-points) to 24 s (bands at 768 k-points) on 16 vCPUs (AMD EPYC), summing to 1.7 min.", "BoltzTraP2, band interpolation and Boltzmann transport, 4 runs (16 atoms, 9 bands): from 3 s (60 irreducible k-points) to 6 s (768 irreducible k-points) on 4 vCPUs (AMD EPYC), summing to 16 s.", "Together these used 28 vCPU-minutes."]}}